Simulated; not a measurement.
{"property": "adsorption energy", "adsorbate": "C4F8", "adsorbate_name": "octafluorocyclobutane", "adsorbate_formula": "C4F8", "surface": "bare β-Ga₂O₃(010)", "series": ["Adsorption of C4F8 on bare oxides, changing the oxide", "Adsorption of C4F8 on β-Ga₂O₃(010), changing how the surface is ended"], "definition": "The energy of the slab with one adsorbate, less those of the relaxed clean slab and the free adsorbate, so that a negative one means binding. It has no zero-point, thermal or spin–orbit term.", "method": "Plane-wave PAW DFT, with a dipole correction and Gaussian smearing of 0.01 eV, extrapolated to none. r²SCAN+rVV10 relaxed the slabs at a cutoff of 570 eV with the Γ point. rev-vdW-DF2, RPBE-D3, HSE06-D3 and ωB97M-V are self-consistent single points on those structures, at 510 eV (570 for ωB97M-V). D3 is the dftd3 library's, with zero damping for RPBE and Becke–Johnson damping for HSE06. The free adsorbate is in a box, at Γ, relaxed from a conformer that the learned potential OrbMol chose. The DFT code's cutoffs are the middle of a smooth edge, and its single points have its search for lower electronic states. The slab's runs have no spin, and that with the adsorbate was tested for a magnetic state.", "slab": "The slab was cut from the bulk crystal, with 6 planes, of which the lowest 2 are held. Its back is bare and relaxed. Its cell has 48 Ga and 72 O, and one adsorbate on one side, which is 0.73 per nm².", "search": "The learned potential PET-MAD with D3 and another learned potential proposed poses from 240 starts and 48 further moves. DFT took a few steps in 10 trials, and went on to relax 4. The search was for the whole molecule, and didn't look for its reactions, whose products may lie much lower. Starts were put in contact, so a barrier may lie between the gas and a structure here.", "known_errors": "Against 25 measured energies of small molecules on bare MgO, TiO₂ and ZnO, r²SCAN+rVV10 passed our check. It missed them by 0.12 eV on average (20% of their mean), always binding too strongly, and changes between like cases by 0.08 eV (23%). The other methods' errors in the energies were 9% in rev-vdW-DF2, 17% in RPBE-D3, 24% in HSE06-D3 and 19% in ωB97M-V. None of those adsorbates had F, so this case counts as unchecked. In 76 adsorptions of molecules on silicon and, less often, its oxide and nitride, mostly weak ones, the mean differences from our values corrected to CCSD(T) were 8% (0.05 eV) for r²SCAN+rVV10, 10% for rev-vdW-DF2, 12% for ωB97M-V, 15% for RPBE-D3 and 17% for HSE06-D3. In 70 random cases, two searches that were at least as thorough as this one differed by over 0.05 eV in five (by up to 1.2 eV, or about 50%), and in a sixth only one of them found a minimum with the molecule whole. So a lower structure is missed in a few per cent or more. In 25 cases, 1.3 to 2 times the area moved the energy by 0.02 eV on average (1%), and 0.19 at most. In 27 cases on nine crystalline faces, a slab half as thick again moved it by 0.01 eV on average (1%) and 0.08 at most, but on rutile TiO₂(110) the thickness moved it by up to 0.3 eV (12%).", "notes": ["The energies here count from a higher, metastable form."], "adsorption_energy_eV": {"r²SCAN+rVV10": -0.67, "rev-vdW-DF2": -0.4, "RPBE-D3": -0.2, "HSE06-D3": -0.45, "ωB97M-V": -0.64}, "agreement": "The 5 functionals agree on the sign. They span 0.47 eV, or 70% of r²SCAN+rVV10's value.", "in_r²SCAN+rVV10": {"geometry": {"about": "A bond here is a distance within 0.4 Å of the sum of two covalent radii, or 0.3 Å with H, and a partial one within about 0.7 Å.", "binding": "Its F is near enough to the surface's Ga for a long or partial bond.", "bonds_to_the_surface": {"adsorbate F (which had bonds to 1 C) to surface Ga (which had bonds to 3 O)": {"ang": [2.31], "bond_index_ICOBI": [0.14]}}, "height_of_its_lowest_F_over_the_outermost_O_ang": 1.52, "its_most_changed_bonds_free_and_adsorbed_ang": {"C–F": [[1.34, 1.322], [1.331, 1.348], [1.34, 1.354], [1.34, 1.329]]}, "largest_move_in_the_slab_but_for_H_ang": {"Ga": 0.05}, "shortest_distance_to_its_periodic_images_ang": 8.52}, "parts_of_the_energy_eV": {"straining_the_slab": 0.01, "straining_the_adsorbate": 0.03, "joining_the_two_in_those_shapes": -0.71}, "rVV10's_term_within_the_whole_eV": -0.35, "bader_charges_e": {"net_on_the_adsorbate's_atoms": -0.01, "at_its_closest_bonds_before_and_after": {"adsorbate F (which had bonds to 1 C)": [-0.65, -0.67], "surface Ga (which had bonds to 3 O)": [1.85, 1.89]}}, "dipole_of_the_free_adsorbate_debye": 0.0, "shift_of_the_vacuum_level_on_adsorption_eV": -0.4, "structure": {"about": "In Å, from the slab's nearest atom, with z along the outward normal.", "cell_ang": [[11.595, 0.0, 0.0], [-2.913, 11.854, 0.0], [0.0, 0.0, 29.0]], "adsorbate": ["F 2.69 1.48 1.99", "C 1.57 1.11 2.65", "F 0.49 1.30 1.84", "C 1.43 1.79 4.05", "F 2.30 2.77 4.29", "F 0.18 2.20 4.29", "C 1.76 0.41 4.73", "F 0.88 0.00 5.64", "F 3.00 0.38 5.24", "C 1.68 -0.30 3.33", "F 2.73 -1.03 3.01", "F 0.54 -1.00 3.18"], "nearest_atoms_of_the_slab": ["Ga 0.00 0.00 0.00", "Ga 2.97 2.84 0.00", "O 1.54 -0.88 0.31", "O 1.43 3.72 0.31", "O 4.19 -0.55 0.33", "O -1.21 3.36 0.34", "O 0.15 1.35 -1.24", "O 4.59 3.36 0.34", "O -1.61 -0.54 0.33", "O 2.82 1.49 -1.23", "Ga -0.08 3.29 -1.14", "Ga 3.05 -0.46 -1.14", "Ga 1.46 -2.71 -0.07"]}}, "orbital_levels_from_the_vacuum_eV": {"about": "A thin slab's edges differ from a thick crystal's, and may be those of either face. An empty level within 1.2 eV of the vacuum is left out.", "r²SCAN+rVV10": {"clean_slab_over_the_whole_zone": {"highest_filled": -6.41, "lowest_empty": -4.49}, "free_adsorbate": {"highest_filled": -8.22, "lowest_empty": -1.9}, "with_the_adsorbate_on_the_mesh": {"highest_filled": -6.01, "lowest_empty": -4.06, "shares_of_those_on_the_adsorbate": [0.0, 0.01]}}, "HSE06": {"clean_slab_over_the_whole_zone": {"highest_filled": -7.19, "lowest_empty": -4.08}, "free_adsorbate": {"highest_filled": -9.23, "lowest_empty": -1.52}, "with_the_adsorbate_on_the_mesh": {"highest_filled": -6.82, "lowest_empty": -3.68, "shares_of_those_on_the_adsorbate": [0.0, 0.01]}}}, "runs_below": "They are those on the slab with its adsorbate, and any that ran out of memory. The references' had like inputs, and are left out with their warnings. The first steps were stopped after six on purpose, which the DFT code can call a failure.", "run_times": ["relaxations with a learned potential, and not DFT (132 atoms): 35 s on one shared H100.", "search for poses with the learned potential PET-MAD-S 1.6.0 and D3 (132 atoms): 1,865 s on 16 vCPUs (AMD EPYC).", "r²SCAN+rVV10 first steps from several poses in the DFT code, 3 runs (132 atoms): 481 to 970 s each on 8 vCPUs (Intel Xeon).", "r²SCAN+rVV10 relaxation, 3 runs (132 atoms): 80 to 629 s each on 8 vCPUs (AMD EPYC, Intel Xeon).", "r²SCAN+rVV10 single point, 2 runs (132 atoms): 247 to 350 s each on 8 vCPUs (AMD EPYC, Intel Xeon).", "rev-vdW-DF2 and RPBE single points (132 atoms): 85 s on 8 vCPUs (AMD EPYC).", "HSE06 single point (132 atoms): 479 s on 8 vCPUs (AMD EPYC).", "ωB97M-V single point (132 atoms): 1,534 s on 8 vCPUs (AMD EPYC)."]}